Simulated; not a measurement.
{"formula": "Zn3Cr3O8", "space_group": "R-3m", "property": "magnetocrystalline anisotropy and orbital moments", "method": {"name": "r²SCAN with spin–orbit coupling, by second variation with a local stand-in for r²SCAN's exchange–correlation kernel in the spins' response", "program": "dft", "known_error": "On 20 ferromagnetic metals in our tests, given their measured structures and orders, it had the measured easy direction for 15 and the anisotropy constant within a factor of two for 10, but another order can reverse its sign."}, "notes": ["The finest k-mesh has 2,744 points, with 89 empty bands and a smearing of 0.1 eV.", "The remaining notes are on the crystal's structure and ground state.", "r²SCAN+U can choose the wrong magnetic order, or give one to a crystal that really has none."], "caution": "The crystal's structure or ground state is in some doubt; see the notes after the results.", "structure": {"cell": {"a": 5.9, "c": 14.433}, "sites": [["Zn", "3a", 0, 0, 0], ["Zn", "6c", 0, 0, 0.3778], ["Cr", "9d", 0.5, 0, 0.5], ["O", "6c", 0, 0, 0.2399], ["O", "18h", 0.1543, 0.8457, 0.093]], "relaxed_in": "r²SCAN+U (U = 1 eV on Cr)", "starting_structure": "a calculated one from the Alexandria database"}, "values": {"anisotropy_constant_MJ_per_m3": null}, "ground_state": {"method": "r²SCAN+U", "program": "dft", "energy_above_hull_meV_per_atom": 28, "magnetic_order": "ferromagnetic"}, "notes_on_the_results": {"notes": ["None of the figures below is given as a value, since it is an oxide or a halide that comes out as a metal, which is often false and then spoils the anisotropy.", "Spin–orbit coupling is added to the collinear state by second variation. In r²SCAN the spin moments within atomic spheres are Cr 2.24 μB. This calculation leaves out the U, so its moments and gap differ from the ground state's. The net spin moment gives μ₀M = 0.64 T.", "The spins come out lying in the plane at right angles to c. Along c they cost 0.0013 meV per magnetic atom more, so K = −0.0045 MJ/m³, to within about 0.0108 from the k-points and their smearing.", "Orbital moments within atomic spheres, in second variation, with the spins along c and then along a, and positive where parallel to the atom's spin: Cr −0.029 and −0.029 μB.", "The remaining notes are on the crystal's structure and ground state.", "The crystal comes out as a metal with its U, which suits insulators: a U favours moments, and an order of charges or orbitals that would open a gap can be missed."]}, "run_times": {"this_property": ["r²SCAN single point with force-theorem magnetic anisotropy, 2 runs (14 atoms, 7×7×7 k-mesh, spin-polarised): 25 s and 65 s (14×14×14 k-mesh for the non-self-consistent bands) on 16 vCPUs (AMD EPYC).", "pymatgen, Ewald sums of magnetic dipoles: 1 s on 4 vCPUs (Intel Xeon).", "Together these used 24 vCPU-minutes."]}}